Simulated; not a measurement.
{"formula": "ZrIr5P", "space_group": "P4/mmm", "property": "Bader charges", "method": {"name": "r²SCAN, with Bader's analysis of the density", "program": "our DFT code", "known_error": "In our tests on over 100 crystals, our DFT code's and VASP's mean charges of an element differed by 0.01 e in the median, and by about 0.3 e at most, in perchlorates, where our DFT code's match a calculation with all the electrons."}, "notes": ["Sites are numbered by element in the order of the structure's list, and are given only where an element's atoms differ by 0.05 e or more.", "A Bader charge is not an oxidation state: in a salt it's usually smaller, and in an alloy it also counts how the atoms share the space.", "Our own script averages the atoms' charges, and gives any maximum of the density on a bond between two like atoms of a non-metal or metalloid to those atoms.", "Electrons between the atoms, as in an electride, count as an atom's unless the density has a maximum there.", "The values leave out spin–orbit coupling."], "structure": {"cell": {"a": 3.955, "c": 6.723}, "sites": [["Zr", "1a", 0, 0, 0], ["Ir", "1c", 0.5, 0.5, 0], ["Ir", "4i", 0, 0.5, 0.2948], ["P", "1d", 0.5, 0.5, 0.5]], "relaxed_in": "r²SCAN", "starting_structure": "a calculated one from the Alexandria database"}, "values": {"mean_charges_e": {"Zr": 1.88, "Ir": -0.4, "P": 0.11}, "charges_of_unlike_sites_e": {"Ir1": -0.56, "Ir2": -0.36}, "mean_basin_volumes_Å3": {"Zr": 10.8, "Ir": 16.7, "P": 10.6}}, "ground_state": {"method": "r²SCAN", "program": "our DFT code", "energy_above_hull_meV_per_atom": 1, "magnetic_order": "none"}, "run_times": {"this_property": ["Our DFT code, r²SCAN single point with Bader charges (7 atoms, 810 k-points): 21 s on 4 vCPUs (AMD EPYC)."]}}